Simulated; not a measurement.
{"formula": "HfB2", "space_group": "P6/mmm", "property": "the elastic constants, and the bulk, shear and Young's moduli", "method": {"name": "small strains, starting from the crystal as relaxed in optB86b-vdW", "program": "VASP 6.6.1", "run_in": "optB86b-vdW", "as_run": ["VASP strained the relaxed crystal, in optB86b-vdW."], "in_general": "The cell is strained slightly along each independent direction, its atoms are relaxed, and the elastic constants are read from the stresses, in the ground state's own method and magnetic order. The moduli are Hill's means for a dense polycrystal at 0 K. They say how a perfect crystal gives at first, and nothing of when it yields or breaks. Our DFT code, VASP or ABINIT gives the forces and stresses, and our own scripts fit the constants to them. Outside our DFT code they also relax the atoms, and they correct VASP's stress for its cutoff."}, "notes": ["VASP strained the relaxed crystal, in optB86b-vdW."], "values": {"bulk_modulus_in_GPa": 258, "shear_modulus_in_GPa": 243, "Young's_modulus_in_GPa": 555}, "structure": {"cell": {"a": 3.138, "c": 3.483}, "sites": [["Hf", "1a", 0, 0, 0], ["B", "2d", "1/3", "2/3", 0.5]], "relaxed_in": "optB86b-vdW", "starting_structure": "a measured one from the Crystallography Open Database"}, "notes_on_the_results": {"notes": ["Elastic constants in GPa (atoms relaxed under strains of about 2%, x along a and y in the plane of a and b): C₁₁ = 600, C₁₂ = 70.1, C₁₃ = 132, C₃₃ = 455, C₄₄ = 264.", "A polycrystal, by Hill's mean: bulk modulus 258 GPa, shear modulus 243 GPa, Young's modulus 555 GPa, Poisson's ratio 0.14."]}, "run_times": {"this_calculation": ["The learned potential PET-OMat, finite-difference Hessian to precondition DFT's relaxation, 4 runs (3 atoms): 1 to 8 s each on 4 vCPUs (AMD EPYC), summing to 18 s.", "VASP, optB86b-vdW relaxation in a fixed cell for the elastic constants, 4 runs (3 atoms, 11,109 k-points): from 53 s (1 step) to 3.4 min (2 steps) on 16 vCPUs, summing to 7.2 min.", "Together these used 1.9 vCPU-hours."]}}